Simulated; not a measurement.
{"formula": "Mg2Pd8Sb", "space_group": "Immm", "property": "Mössbauer parameters", "of": {"nucleus": "121Sb"}, "method": {"name": "r²SCAN", "program": "dft", "known_error": "In our tests its isomer shifts missed 16 measured ones by 0.5 mm/s on average, and its quadrupole couplings missed 83 measured ones of various elements, three of them Sb's, by 10% in the median."}, "notes": ["The parameters are for atoms at rest. Velocities are for the γ ray of 37.13 keV. The coupling is eQVzz, for the ground level's tabulated quadrupole moment Q of −543 mb (Stone, IAEA, INDC(NDS)-0833, 2021).", "The isomer shift is against InSb, from the density at the nucleus by a straight line that is fitted to the measured shifts of 16 sites. In our tests that line put InSb itself at +0.47 mm/s, and not at zero. How well it ranks similar crystals hasn't been tested.", "Spin–orbit coupling is left out, which can move the gradients at and beside Sb. In our tests it moved some heavy elements' by next to nothing, and Bi's in Bi₂Se₃ by over half."], "values": {"sites": {"Sb": {"isomer_shift_mm_per_s": 1.89, "quadrupole_coupling_mm_per_s": -5.29, "Vzz_1e21_V_per_m2": 12.1, "asymmetry": 0.5, "Vzz_axis": "along a"}}}, "structure": {"cell": {"a": 4.488, "b": 5.846, "c": 13.639}, "sites": [["Mg", "4i", 0, 0, 0.1877], ["Pd", "4g", 0, 0.236, 0], ["Pd", "4j", 0.5, 0, 0.3229], ["Pd", "8l", 0, 0.2662, 0.3522], ["Sb", "2c", 0.5, 0.5, 0]], "relaxed_in": "r²SCAN", "starting_structure": "a calculated one from the Alexandria database"}, "ground_state": {"method": "r²SCAN", "program": "dft", "energy_above_hull_meV_per_atom": 55, "magnetic_order": "none"}, "notes_on_the_results": {"notes": ["By Löwdin's projections, Sb's valence shell holds 1.51 s and 3.26 p electrons, of which the p orbital along the axis of Vzz holds 1.06 electrons, and the two across it 1.10 each on average. These counts move charge from anions to cations, so they compare only between sites with like neighbours, and to about 0.03 electron. In our tests an imbalance of under 0.2 electron followed the gradient poorly. In a few test crystals an s electron was worth about −19 mm/s of shift, and a p electron +1.", "The remaining notes are on the crystal's structure and ground state.", "Another structure of this formula, one from Alexandria in space group C2/m, lies 30 meV per atom below the crystal."]}, "run_times": {"this_property": ["r²SCAN single point with electric field gradients (11 atoms, 1,125 k-points): 26 s on 16 vCPUs (Intel Xeon).", "r²SCAN single point with electric field gradients (11 atoms, 480 k-points): 42 s on 4 vCPUs (Intel Xeon).", "r²SCAN single point (11 atoms, 480 k-points): 52 s on 4 vCPUs (Intel Xeon).", "Together these used 13 vCPU-minutes."]}}